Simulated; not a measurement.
{"formula": "Y3Pd7Ga4", "space_group": "C2/m", "property": "relaxed structure and formation energy", "method": {"name": "r²SCAN", "program": "dft", "known_error": "On alloys and other crystals with few anions or none in our tests, it missed measured formation enthalpies by 0.05 eV per atom and volumes by 1.5% on average. Its competing phases and elements may have used any of our builds. Put on one zero, their energies agreed within 0.13 meV per atom in nine of ten, but about one magnetic run in fifty ended in another state."}, "notes": ["A learned potential took the relaxation's first steps, and DFT finished it. No distortion of lower symmetry was looked for, except any that an order of spins or orbitals brings, so the crystal may be unstable against one.", "The hull is built from a list of measured and predicted phases of these elements, in the same method. Most of those were relaxed by a learned potential and then loosely by DFT, which in a few left the potential's cell as it was.", "In our tests the cohesive energies of 22 transition metals missed by 0.4 eV per atom on average, and a compound carries its elements' errors in proportion.", "The states at the Fermi level are averaged over about 0.1 eV.", "A label such as Y1 counts that element's sites, in the structure's order.", "The formation energy is relative to hcp Y (ferromagnetic in r²SCAN, unlike the real metal; the moments lower that metal by about 40 meV per Y atom), fcc Pd (ferromagnetic in r²SCAN, unlike the real metal; the moments lower that metal by about 10 meV per Pd atom) and α-Ga.", "Our list of phases has no other structure of this formula, so none was compared."], "values": {"formation_energy_eV_per_atom": -0.887, "energy_above_hull_meV_per_atom": 5, "cohesive_energy_eV_per_atom": 4.63, "band_gap_eV": 0.0, "states_at_fermi_level_per_eV_per_atom": 0.41, "unenhanced_sommerfeld_coefficient_mJ_per_K2_per_mol_of_atoms": 0.96, "density_g_per_cm3": 8.64, "volume_Å3_per_atom": 17.72, "magnetic_order": "none", "dimensions_of_bonding": 3, "is_polar": false, "nearest_neighbours_Å": {"Pd–Ga": 2.51, "Y–Ga": 2.96, "Y–Pd": 3.0}, "neighbours": {"Y1": "6 Ga (2 at 2.96 and 4 at 3.12 Å) and 10 Pd (2 at 3.33, 4 at 3.37 and 4 at 3.44 Å)", "Y2": "10 Pd at 3.00 to 3.40 Å and 4 Ga (2 at 3.05 and 2 at 3.06 Å)", "Pd1": "2 Ga at 2.63 Å (180° apart), 6 Pd (4 at 2.93 and 2 at 3.00 Å) and 4 Y at 3.00 Å [cuboctahedron]", "Pd2 and Pd4": "3 Ga at 2.52 to 2.59 Å, 5 Pd at 2.84 to 3.00 Å and 4 Y at 3.02 to 3.37 Å", "Pd3": "4 Ga (1 at 2.51, 1 at 2.54 and 2 at 2.59 Å), 3 Pd (1 at 2.84 and 2 at 3.09 Å) and 5 Y (2 at 3.12, 1 at 3.40 and 2 at 3.44 Å)", "Ga1": "6 Pd (3 at 2.54, 2 at 2.59 and 1 at 2.63 Å) and 3 Y (1 at 2.96 and 2 at 3.06 Å)", "Ga2": "5 Pd (1 at 2.51, 3 at 2.52 and 1 at 2.59 Å) and 4 Y (2 at 3.05 and 2 at 3.12 Å)"}, "lowest_mixture_of_other_formulas": [{"formula": "YPd2Ga", "space_group": "Pnma", "share_of_atoms": 0.571, "formation_energy_eV_per_atom": -0.921, "structure_is_from": "the Materials Project"}, {"formula": "YPd3Ga2", "space_group": "P6_3/mmc", "share_of_atoms": 0.429, "formation_energy_eV_per_atom": -0.853, "structure_is_from": "Alexandria"}], "energy_above_that_mixture_meV_per_atom": 5}, "structure": {"cell": {"a": 15.52, "b": 4.085, "c": 9.575, "beta": 125.17}, "sites": [["Y", "2a", 0, 0, 0], ["Y", "4i", 0.3271, 0, 0.3332], ["Pd", "2c", 0, 0, 0.5], ["Pd", "4i", 0.1633, 0, 0.4253], ["Pd", "4i", 0.3087, 0, 0.9616], ["Pd", "4i", 0.4943, 0, 0.7143], ["Ga", "4i", 0.1135, 0, 0.8356], ["Ga", "4i", 0.3372, 0, 0.729]], "relaxed_in": "r²SCAN", "before_relaxation": {"source": "a calculated one from the Alexandria database", "space_group": "C2/m", "cell": {"a": 15.644, "b": 4.148, "c": 9.585, "beta": 125.21}, "sites": [["Y", "2a", 0, 0, 0], ["Y", "4i", 0.3264, 0, 0.3328], ["Pd", "2c", 0, 0, 0.5], ["Pd", "4i", 0.1619, 0, 0.4245], ["Pd", "4i", 0.3082, 0, 0.9613], ["Pd", "4i", 0.4949, 0, 0.7142], ["Ga", "4i", 0.1133, 0, 0.8354], ["Ga", "4i", 0.3377, 0, 0.7288]]}}, "notes_on_the_results": {"notes": ["The relaxed crystal is itself among the listed phases, one from Alexandria.", "No lower state came from starting with parallel or opposed spins."]}, "run_times": {"relaxation_and_ground_state": ["The learned potential PET-MAD, first guess at the structure, which DFT may not use (14 atoms): 12 s on 4 vCPUs (AMD EPYC).", "r²SCAN single point, 4 runs (14 atoms): from 18 s (135 k-points, light settings) to 23 s (160 k-points, light settings) on 4 vCPUs (Intel Xeon), summing to 83 s.", "r²SCAN single point, 11 runs: from 4 s (14 atoms, 180 k-points, light settings) to 45 s (28 atoms, 90 k-points, spin-polarised, light settings) on 16 vCPUs (AMD EPYC), summing to 3.0 min.", "r²SCAN relaxation (14 atoms, 160 k-points, 6 steps): 33 s on 16 vCPUs (Intel Xeon).", "r²SCAN single point with band energies (14 atoms, 200 k-points, bands at 258 k-points): 19 s on 16 vCPUs (AMD EPYC).", "Together these used 68 vCPU-minutes."]}}